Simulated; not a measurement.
{"formula": "YIn2AlSe6", "space_group": "C2/c", "property": "refractive index and optical absorption", "method": {"name": "r²SCAN+rVV10 by independent particles, moved to HSE06's gap, without excitons, local fields, phonons or spin–orbit coupling", "program": "dft", "known_error": "In our tests on 54 crystals with direct gaps over 1.2 eV, it missed the refractive index measured below the gap by 3% on average, while Abbe numbers were about a quarter too high, and absorption near the edge was often only half the measured."}, "notes": ["The onsets share the error of HSE06's gap. In our tests on 150 semiconductors to which it gave 1 to 4 eV, HSE06 missed the measured gap by 0.3 eV on average, and was up to about 1 eV too narrow in ionic ones.", "The remaining notes are on the crystal's structure and ground state.", "The gap in r²SCAN+rVV10 is typically 20 to 30% too narrow, by our tests."], "caution": "The crystal's structure or ground state is in some doubt; see the notes after the results.", "structure": {"cell": {"a": 12.682, "b": 13.592, "c": 6.95, "beta": 111.09}, "sites": [["Y", "4e", 0, 0.0944, 0.25], ["In", "8f", 0.112, 0.4113, 0.1499], ["Al", "4e", 0, 0.8308, 0.25], ["Se", "8f", 0.1271, 0.2263, 0.079], ["Se", "8f", 0.1326, 0.0646, 0.6712], ["Se", "8f", 0.1212, 0.4091, 0.5345]], "relaxed_in": "r²SCAN+rVV10", "starting_structure": "a calculated one from the Alexandria database"}, "values": {"refractive_index_at_long_wavelengths": 2.56, "electronic_permittivity": 6.55, "refractive_index_at_589_nm": 2.82, "refractive_index_at_589_nm_by_polarisation": {"at 17° from c": 2.73, "at 38° from a": 2.86, "along b": 2.88}, "birefringence_at_long_wavelengths": 0.12, "birefringence_at_589_nm": 0.15, "abbe_number": null, "onset_of_direct_absorption_at_1_per_μm_eV": 2.42, "onset_above_band_gap_eV": 0.34, "onset_of_direct_absorption_at_10_per_μm_eV": 2.92, "direct_absorption_at_589_nm_per_μm": 0, "efficiency_of_an_ideal_solar_cell_0.5_μm_thick_by_direct_absorption_percent": 13.5}, "ground_state": {"method": "r²SCAN+rVV10", "program": "dft", "energy_above_hull_meV_per_atom": 77, "magnetic_order": "none"}, "notes_on_the_results": {"notes": ["Every transition is moved up by 0.45 eV, which makes the least direct gap 2.17 eV, as in HSE06. The band gap in HSE06 is 2.09 eV, and without phonons nothing is absorbed between the two.", "The transition across r²SCAN+rVV10's least direct gap, at Γ, is weak: its Kane energy 2|p|²/m is 0.91 eV, as a mean over polarisations. The first transition at that point whose mean Kane energy is 1 eV or more lies 0.35 eV higher.", "Some polarisation reaches 1 per μm at 2.22 eV, and at 2.54 eV all of them do, a spread of 0.32 eV. The first polarisation lies at 5° from a and the last along b, 90° apart.", "Up to 9 eV, the mean ε₂, smoothed by 0.1 eV, has a peak of 8.5 at 5.8 eV.", "The mean index rises by 0.3244 from 656 to 486 nm, for an Abbe number of 5.6, which doesn't count, since the crystal absorbs at or near those wavelengths.", "Sunlight (AM1.5G) offers 12.7 mA/cm² above the band gap of 2.09 eV, of which a film 500 nm thick on a mirror, with no reflection at its front, absorbs 8.3 by direct transitions. With only the radiative loss of a perfect absorber with that gap, a film's efficiency would be 13.5%.", "The remaining notes are on the crystal's structure and ground state.", "The crystal's strongest bonds, judged by their lengths, formed layers before its relaxation, and now form a three-dimensional network."]}, "run_times": {"this_property": ["HSE06 single point with band energies (20 atoms, 24 k-points, bands at 4 k-points): 35 s on 32 vCPUs (AMD EPYC).", "r²SCAN+rVV10 single point with independent-particle optics (20 atoms, 36 k-points, 246 bands, k·p interpolation between the k-points): 51 s on 16 vCPUs (AMD EPYC).", "r²SCAN+rVV10 single point with independent-particle optics (20 atoms, 36 k-points, 1 k-point for the optics, 47 empty bands): 23 s on 16 vCPUs (AMD EPYC).", "Together these used 38 vCPU-minutes."]}}